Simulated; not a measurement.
{"formula": "Rb3NaTh3S8", "space_group": "R-3m", "property": "refractive index and optical absorption", "method": {"name": "r²SCAN+rVV10 by independent particles, moved to HSE06's gap, without excitons, local fields, phonons or spin–orbit coupling", "program": "dft", "known_error": "In our tests on 54 crystals with direct gaps over 1.2 eV, it missed the refractive index measured below the gap by 3% on average, while Abbe numbers were about a quarter too high, and absorption near the edge was often only half the measured."}, "notes": ["The onsets share the error of HSE06's gap. In our tests on 150 semiconductors to which it gave 1 to 4 eV, HSE06 missed the measured gap by 0.3 eV on average, and was up to about 1 eV too narrow in ionic ones.", "Coordinates of k are in the reciprocal axes of the conventional cell.", "The remaining notes are on the crystal's structure and ground state.", "The gap in r²SCAN+rVV10 is typically 20 to 30% too narrow, by our tests."], "structure": {"cell": {"a": 8.359, "c": 22.788}, "sites": [["Rb", "9d", 0.5, 0, 0.5], ["Na", "3a", 0, 0, 0], ["Th", "9e", 0.5, 0, 0], ["S", "6c", 0, 0, 0.2659], ["S", "18h", 0.1578, 0.8422, 0.6026]], "relaxed_in": "r²SCAN+rVV10", "starting_structure": "a calculated one from the Alexandria database"}, "values": {"refractive_index_at_long_wavelengths": 2.13, "electronic_permittivity": 4.52, "refractive_index_at_589_nm": 2.23, "refractive_index_at_589_nm_by_polarisation": {"across c": 2.29, "along c": 2.11}, "birefringence_at_long_wavelengths": 0.138, "birefringence_at_589_nm": 0.175, "abbe_number": 14, "onset_of_direct_absorption_at_1_per_μm_eV": 3.36, "onset_above_band_gap_eV": 0.26, "onset_of_direct_absorption_at_10_per_μm_eV": 3.73, "direct_absorption_at_589_nm_per_μm": 0, "efficiency_of_an_ideal_solar_cell_0.5_μm_thick_by_direct_absorption_percent": 1.8}, "ground_state": {"method": "r²SCAN+rVV10", "program": "dft", "energy_above_hull_meV_per_atom": 73, "magnetic_order": "none"}, "notes_on_the_results": {"notes": ["Every transition is moved up by 0.53 eV, which makes the least direct gap 3.19 eV, as in HSE06. The band gap in HSE06 is 3.10 eV, and without phonons nothing is absorbed between the two.", "The transition across r²SCAN+rVV10's least direct gap, at the zone-boundary point k = (0, 0.5, 1), is forbidden or nearly so: its Kane energy 2|p|²/m is under 0.01 eV. The first transition at that point whose mean Kane energy is 1 eV or more lies 1.57 eV higher.", "Some polarisation reaches 1 per μm at 3.32 eV, and at 3.66 eV all of them do, a spread of 0.34 eV. By axis, it is first reached at 3.32 eV across c and 3.66 eV along c.", "Up to 10 eV, the mean ε₂, smoothed by 0.1 eV, has peaks of 5.9 at 5.4 eV, 4.8 at 7.8 eV and 5.7 at 8.9 eV.", "Sunlight (AM1.5G) offers 1.4 mA/cm² above the band gap of 3.10 eV, of which a film 500 nm thick on a mirror, with no reflection at its front, absorbs 0.7 by direct transitions. With only the radiative loss of a perfect absorber with that gap, a film's efficiency would be 1.8%."]}, "run_times": {"this_property": ["HSE06 single point with band energies (15 atoms, 25 k-points, bands at 3 k-points): 33 s on 16 vCPUs (Intel Xeon).", "r²SCAN+rVV10 single point with independent-particle optics (15 atoms, 50 k-points, 177 bands, k·p interpolation between the k-points): 3.0 min on 4 vCPUs (Intel Xeon).", "r²SCAN+rVV10 single point with independent-particle optics (15 atoms, 50 k-points, 1 k-point for the optics, 70 empty bands): 83 s on 4 vCPUs (Intel Xeon).", "Together these used 26 vCPU-minutes."]}}